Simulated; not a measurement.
{"formula": "Li3Cr2PuS6", "space_group": "C2/m", "property": "effective masses", "method": {"name": "r²SCAN without spin–orbit coupling or phonons, as the bare bands' conductivity masses, averaged over each edge's carriers at 300 K", "program": "The DFT code and BoltzTraP2 26.3.1", "known_error": "We have no test on magnets or on f bands, whose masses depend strongly on the functional."}, "notes": ["A carrier's mass is the harmonic mean over directions.", "The distance to the next band is the least at one k-point, among the states within 0.1 eV of the edge.", "A density-of-states mass is that of one band with both spins which would hold as many carriers.", "The moments are held in their order, which a real crystal may have lost at 300 K. Another order, even of nearly the same energy, can halve or double a heavy mass.", "In reality an actinide's 5f bands are much changed by spin–orbit coupling and by correlation, which are left out, so the figures for any edge that is made of them are only a rough guide.", "Coordinates of k are in the reciprocal axes of the conventional cell.", "The remaining notes are on the crystal's structure and ground state.", "A partly filled 5f shell has several states in r²SCAN, and a calculation can end in one that is up to 0.1 eV per atom above the lowest, with another gap and another ranking of the magnetic orders.", "r²SCAN puts the filled 5f levels of plutonium too high and the empty ones too low, so the real gap may be much wider than r²SCAN's.", "The ground state's two gaps alone don't show whether spin–orbit coupling has inverted the bands.", "With spin–orbit coupling a gap in r²SCAN is usually too narrow, unless the bands are inverted, so it needn't be nearer the real one than the gap without.", "r²SCAN can choose the wrong magnetic order, or give one to a crystal that really has none."], "caution": "Some of these results are doubtful; see the notes after them.", "structure": {"cell": {"a": 6.301, "b": 10.948, "c": 6.467, "beta": 109.1}, "sites": [["Li", "2a", 0, 0, 0], ["Li", "4g", 0, 0.3329, 0], ["Cr", "4h", 0, 0.1669, 0.5], ["Pu", "2d", 0, 0.5, 0.5], ["S", "4i", 0.213, 0, 0.7385], ["S", "8j", 0.2394, 0.1834, 0.2673]], "relaxed_in": "r²SCAN", "starting_structure": "a calculated one from the Alexandria database"}, "values": {"electron_mass_mₑ": 1.9, "electron_masses_by_direction_mₑ": {"at 7° from [101]": 1.5, "along b": 1.9, "at 6° from [10−1]": 2.6}, "electron_density_of_states_mass_mₑ": 2.6, "effective_density_of_conduction_states_at_300_K_per_cm3": 1.1e+20, "conduction_bottom_at": "zone-boundary point k = (0.5, 0.5, 0)", "distance_to_the_next_conduction_band_of_its_spin_eV": 0.0, "distance_to_the_conduction_bottom_of_the_other_spin_eV": 0.39, "hole_mass_mₑ": 2.5, "hole_masses_by_direction_mₑ": {"at 12° from a": 1.7, "at 12° from the normal to the ab plane": 2.7, "along b": 4.3}, "hole_density_of_states_mass_mₑ": 1.8, "effective_density_of_valence_states_at_300_K_per_cm3": 6.1e+19, "valence_top_at": "Γ", "distance_to_the_next_valence_band_of_its_spin_eV": 0.42, "distance_to_the_valence_top_of_the_other_spin_eV": 1.73}, "ground_state": {"method": "r²SCAN", "program": "dft", "energy_above_hull_meV_per_atom": 42, "magnetic_order": "ferromagnetic", "kind_of_order_is_decided_in_this_method": false}, "notes_on_the_results": {"notes": ["Spin–orbit coupling, which is left out, takes much of r²SCAN's gap, so the real masses may be far from these, and even several times lighter.", "The gap of these bands, 0.34 eV, is well under HSE06's, 1.60, so their edges may be other states than the real ones, or have other shapes.", "The real crystal may be a metal, without these band edges.", "The remaining notes are on the crystal's structure and ground state.", "The ground state's moments on plutonium are the spins alone, without the orbital moments that spin–orbit coupling brings. The real moments on plutonium, and their order, may be quite different, or they may vanish.", "The magnetic order is undecided, since the lowest states are too close to rank with confidence.", "The gap depends on the order: in r²SCAN and on the same k-points, another state, with opposed spins and no net moment, has a gap that is 0.19 eV wider."]}, "run_times": {"this_property": ["r²SCAN single point with band energies, 5 runs (12 atoms, 192 k-points, spin-polarised): from 54 s (bands at 268 k-points) to 1.9 min (bands at 320 k-points) on 16 vCPUs (Intel Xeon), summing to 6.7 min.", "BoltzTraP2, band interpolation and Boltzmann transport (12 atoms, 8 bands, 607 irreducible k-points): 9 s on 4 vCPUs (AMD EPYC).", "Together these used 1.8 vCPU-hours."]}}